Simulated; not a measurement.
{"formula": "MnMo2O8", "space_group": "P-1", "property": "lattice thermal conductivity", "of": {"temperature_K": 600}, "method": {"name": "the phonons' Boltzmann equation with three-phonon, four-phonon and isotope scattering but none by spins, and wave-like tunnelling between branches, on forces from r²SCAN+U+rVV10", "program": "The DFT code, phono3py 4.13 and FourPhonon 1.3, with our own scripts for the force constants", "known_error": "In our test of r²SCAN+rVV10 near 300 K on 14 crystals of layers or chains, and none of molecules, it was typically a factor of 1.4 from the measured value, and mostly too high. None of those was a metal or a magnet, or held hydrogen."}, "notes": ["The crystal is taken as perfectly ordered, and any mixing of its elements on one kind of site, as in a solid solution, would usually lower the conductivity, and greatly if their masses differ widely.", "The conductivity is a mean over directions, for the perfect lattice as it is at 0 K, whether or not that survives to this temperature.", "The force constants were fitted to the forces in 70 randomly displaced supercells, with Born charges found by perturbation theory with PBEsol+U, on the crystal as relaxed in that, with a U of 3.9 eV on Mn and 4.38 eV on Mo.", "Across weak bonds the value is the least sure: in three layered crystals, other random supercells moved it by 11 to 24%, and the ratio of the best direction to the worst by up to 37%.", "The forces are those of the antiferromagnetic state that was calculated, at 0 K. Heat that the spins carry is left out, and so is their scattering of phonons. That scattering would lower the lattice's part, above all where the spins are disordered. In our test at 300 K, MnF₂, MnO and MnTe, and NiO and Fe₂O₃ with a U, came out at 0.7 to 1.4 times their measured conductivities, but Cr₂O₃ at 3.4 times.", "The strongest bonds set the cubic forces' share, which says little of a loosely held atom.", "The carriers' medians are weighted by the heat that each mode carries, and that of the free path needn't be the product of the other two. These medians follow whichever modes still carry the heat, so more scattering can raise them.", "The carriers' speed along a direction is only its part that way, and the figures that name no direction are of the mean.", "Branches are counted from the lowest at each wavevector.", "The phonons' mesh has 847 wavevectors, and a listed mode's share of the heat is that of all its equivalent wavevectors together. The modes nearest Γ also stand for the longer waves that the mesh misses, so their shares, and those of the lowest frequencies, depend on the mesh. The four-phonon rates are sampled at random, so the lifetime and share of a mode that is scattered mostly that way can be far off.", "Tunnelling between branches is in the conductivity, and is left out of the shares of the heat and of the medians.", "An element's sites are numbered in the order in which the structure lists them.", "The heat capacity and the diffusivity too are the vibrations' alone.", "Wavevectors q are in the reciprocal axes of the conventional cell.", "The remaining notes are on the crystal's structure and ground state.", "In our tests on oxides, the gap in r²SCAN with a U missed measured ones by 0.5 eV on average, and was about as often too wide as too narrow.", "r²SCAN+U+rVV10 can choose the wrong magnetic order, or give one to a crystal that really has none."], "caution": "The crystal's structure or ground state is in some doubt; see the notes after the results.", "structure": {"cell": {"a": 4.739, "b": 5.024, "c": 6.63, "alpha": 65.93, "beta": 79.1, "gamma": 74.49}, "sites": [["Mn", "1a", 0, 0, 0], ["Mo", "2i", 0.2578, 0.3412, 0.1964], ["O", "2i", 0.0992, 0.3744, 0.8436], ["O", "2i", 0.1226, 0.0129, 0.2515], ["O", "2i", 0.3549, 0.3028, 0.4373], ["O", "2i", 0.3666, 0.7486, 0.9703]], "relaxed_in": "r²SCAN+U+rVV10 (U = 1.7 eV on Mn and 2.7 eV on Mo)", "starting_structure": "a calculated one from the Alexandria database"}, "values": {"conductivity_W_per_m_K": 4.4, "conductivity_by_axis_W_per_m_K": {"a": 4.3, "b": 7.2, "c": 2.4}, "principal_conductivities_W_per_m_K": [1.2, 4.3, 7.5], "isotopically_pure_conductivity_W_per_m_K": 4.4, "conductivity_in_100_nm_grains_W_per_m_K": 3.3, "conductivity_by_axis_within_one_100_nm_grain_W_per_m_K": {"a": 3.4, "b": 5.4, "c": 1.8}, "frequency_below_which_heat_is_carried_in_100_nm_grains_cm-1": {"50%": 72, "90%": 388}, "percent_of_heat_by_the_lowest_three_branches_in_100_nm_grains": 77, "lattice_thermal_diffusivity_mm2_per_s": 1.5, "isochoric_heat_capacity_MJ_per_m3_K": 2.96, "heat_carriers": {"median_free_path_nm": 22, "median_speed_km_per_s": 3.2, "median_lifetime_ps": 6.1, "percent_of_heat_capacity_that_carries_half_the_heat": 0.87}, "heat_carriers_along_the_best_direction": {"median_speed_km_per_s": 3.2, "median_lifetime_ps": 6.1, "percent_of_heat_capacity_that_carries_half_the_heat": 0.55}, "heat_carriers_along_the_worst_direction": {"median_speed_km_per_s": 1.3, "median_lifetime_ps": 5.6, "percent_of_heat_capacity_that_carries_half_the_heat": 0.67}, "frequency_below_which_heat_is_carried_cm-1": {"50%": 60, "90%": 264}, "percent_of_heat_by_frequency_cm-1": {"0 to 100": 78, "100 to 200": 10, "200 to 300": 4, "300 to 400": 2, "400 to 500": 1, "500 to 600": 2, "over 600": 4}, "percent_of_heat_by_branch": {"1": 16, "2": 32, "3": 34, "4": 1, "5": 2, "6": 1, "7 to 33": 14}, "modes_that_carry_the_most_heat": [{"branch": 3, "at": "q = (0, 1/11, 1/11)", "equivalent_wavevectors": 2, "frequency_cm-1": 45, "speed_km_per_s": 6.9, "lifetime_ps": 23, "percent_of_heat": 3.3}, {"branch": 3, "at": "q = (0, 1/11, −4/77)", "equivalent_wavevectors": 2, "frequency_cm-1": 45, "speed_km_per_s": 6.9, "lifetime_ps": 18, "percent_of_heat": 3.0}, {"branch": 3, "at": "q = (1/11, 0, 0)", "equivalent_wavevectors": 2, "frequency_cm-1": 39, "speed_km_per_s": 6.4, "lifetime_ps": 18, "percent_of_heat": 2.4}, {"branch": 3, "at": "q = (1/11, 1/11, 1/11)", "equivalent_wavevectors": 2, "frequency_cm-1": 41, "speed_km_per_s": 5.4, "lifetime_ps": 21, "percent_of_heat": 2.0}, {"branch": 2, "at": "q = (0, 1/11, 1/11)", "equivalent_wavevectors": 2, "frequency_cm-1": 27, "speed_km_per_s": 4.1, "lifetime_ps": 39, "percent_of_heat": 1.9}, {"branch": 2, "at": "q = (1/11, 0, 0)", "equivalent_wavevectors": 2, "frequency_cm-1": 22, "speed_km_per_s": 3.4, "lifetime_ps": 44, "percent_of_heat": 1.6}, {"branch": 3, "at": "q = (1/11, 1/11, −4/77)", "equivalent_wavevectors": 2, "frequency_cm-1": 40, "speed_km_per_s": 5.0, "lifetime_ps": 19, "percent_of_heat": 1.5}, {"branch": 2, "at": "q = (1/11, 1/11, 1/11)", "equivalent_wavevectors": 2, "frequency_cm-1": 28, "speed_km_per_s": 3.4, "lifetime_ps": 39, "percent_of_heat": 1.4}], "heat_capacity_weighted_anharmonic_linewidth_percent_of_frequency": 3.2, "cubic_forces_at_classical_thermal_displacements_percent_of_harmonic": 20, "four_phonon_percent_of_heat_carrying_phonons_scattering": 15, "tunnelling_percent_of_conductivity": 9}, "ground_state": {"method": "r²SCAN+U+rVV10", "program": "dft", "energy_above_hull_meV_per_atom": 68, "magnetic_order": "antiferromagnetic", "kind_of_order_is_decided_in_this_method": false}, "notes_on_the_results": {"notes": ["The direction of the lowest principal value lies 3° from the normal to a and b.", "The conductivity would be 20% higher without four-phonon scattering, and 3% lower in the relaxation-time approximation.", "Our own correction for the longest sound waves, which phono3py's mesh samples poorly, gives 12% of the conductivity.", "The grains' walls are taken to scatter every phonon. The conductivity in grains includes 0.39 W/(m K) of tunnelling, which was calculated again with the walls' scattering added to the modes' widths. The values by axis within one grain include tunnelling.", "Tunnelling isn't calculated again for the mean values without four-phonon scattering and with one isotope of each element, but is held at 0.39 W/(m K).", "By the fitted force constants, the lowest optical mode at Γ is 125 cm⁻¹, with 71% of its kinetic energy on Mo and 29% on O (13% on O3 and 11% on O1); and the lowest mode of the waves that double the cell, at q = (0, 0, 1/2), is 36 cm⁻¹, moving the atoms mostly along a, with 52% of its kinetic energy on Mo, 32% on O and 16% on Mn. Under 40 cm⁻¹ the fit can be off by tens of cm⁻¹, and can hide a weak instability. A mode can be low because its atoms are heavy, so these shares needn't show which atom is held most loosely.", "A separate calculation of its harmonic spectrum, by frozen waves, found no imaginary mode at its own wavevectors.", "The remaining notes are on the crystal's structure and ground state.", "The magnetic order is undecided, since the lowest states are too close to rank with confidence.", "The gap depends on the order: in r²SCAN+U+rVV10 and on the same k-points, another state, with a net moment of 3.0 μB per formula unit, has a gap that is 0.11 eV narrower."]}, "run_times": {"this_property": ["Drawing of randomly displaced supercells: 3 s on 4 vCPUs (AMD EPYC).", "r²SCAN+U+rVV10 single point, 74 runs (spin-polarised): from 11 s (66 atoms, 4 k-points) to 82 s (110 atoms, 6 k-points) on 16 vCPUs, summing to 40 min.", "PBEsol+U single point (22 atoms, 40 k-points, spin-polarised): 34 s on 4 vCPUs (Intel Xeon).", "PBEsol+U relaxation, 3 runs (22 atoms, spin-polarised): from 7 s (45 k-points, 2 steps) to 20 s (144 k-points, 2 steps) on 16 vCPUs, summing to 43 s.", "PBEsol+U single point with band energies, 2 runs (22 atoms, 144 k-points, spin-polarised): 13 s (bands at 29 k-points) and 27 s (bands at 150 k-points) on 16 vCPUs (AMD EPYC).", "PBEsol+U DFPT permittivity and Born charges with their ground state (22 atoms, 60 k-points, further k-points of its own for the field's response, spin-polarised): 57 s on 16 vCPUs (Intel Xeon).", "phono3py and FourPhonon, phonon Boltzmann transport with three-phonon scattering and randomly sampled four-phonon processes, after a fit of force constants to given forces (11 atoms, 847 three-phonon q-points): 10 min on 16 vCPUs (AMD EPYC).", "Together these used 14 vCPU-hours."]}}